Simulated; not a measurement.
{"formula": "C6H16GaNO", "space_group": "P2_1", "property": "refractive index and optical absorption", "method": {"name": "r²SCAN+rVV10 by independent particles, moved to HSE06's gap, without excitons, local fields, phonons or spin–orbit coupling", "program": "dft", "known_error": "In our tests on three crystals of molecules or rare-gas atoms the refractive index was 6 to 9% too high, partly because their relaxed cells are denser than the measured ones."}, "notes": ["The onsets rest on HSE06's gap, which is too narrow in such crystals, and leave out excitons, which lower a real edge and so take back much of that error, or reverse it. In our two tests, that gap lay 0.3 and 0.4 eV above the measured edge of absorption.", "The remaining notes are on the crystal's structure and ground state.", "In a crystal of molecules, the gap in r²SCAN+rVV10 was typically 35 to 45% narrower than by G₀W₀ in our tests."], "structure": {"cell": {"a": 7.408, "b": 7.026, "c": 8.328, "beta": 104.79}, "sites": [["N", "2a", 0.1485, 0.0024, 0.1827], ["H", "2a", 0.0312, 0.1636, 0.3438], ["H", "2a", 0.0408, 0.0314, 0.0776], ["H", "2a", 0.1717, 0.2976, 0.2398], ["H", "2a", 0.2026, 0.1055, 0.6659], ["H", "2a", 0.1985, 0.3538, 0.6347], ["H", "2a", 0.1793, 0.8722, 0.8886], ["H", "2a", 0.2589, 0.26, 0.8382], ["H", "2a", 0.2712, 0.7255, 0.5936], ["H", "2a", 0.2774, 0.1414, 0.4061], ["H", "2a", 0.2991, 0.5406, 0.9491], ["H", "2a", 0.348, 0.1323, 0.0785], ["H", "2a", 0.4256, 0.8021, 0.4772], ["H", "2a", 0.4163, 0.6102, 0.1533], ["H", "2a", 0.3615, 0.5606, 0.4742], ["H", "2a", 0.4242, 0.8547, 0.9368], ["H", "2a", 0.4381, 0.9586, 0.2307], ["Ga", "2a", 0.0966, 0.747, 0.2806], ["C", "2a", 0.1671, 0.2412, 0.7141], ["C", "2a", 0.1579, 0.1613, 0.2997], ["C", "2a", 0.2923, 0.6388, 0.0502], ["C", "2a", 0.3093, 0.706, 0.4762], ["C", "2a", 0.3035, 0.8421, 0.9892], ["C", "2a", 0.3208, 0.9915, 0.1242], ["O", "2a", 0.1266, 0.6026, 0.0987]], "relaxed_in": "r²SCAN+rVV10", "starting_structure": "a measured one from the Crystallography Open Database"}, "values": {"refractive_index_at_long_wavelengths": 1.58, "electronic_permittivity": 2.49, "refractive_index_at_589_nm": 1.59, "refractive_index_at_589_nm_by_polarisation": {"along b": 1.57, "at 5° from c": 1.58, "nearly perpendicular to the bc plane": 1.61}, "birefringence_at_long_wavelengths": 0.039, "birefringence_at_589_nm": 0.042, "abbe_number": 60, "onset_of_direct_absorption_at_1_per_μm_eV": 6.34, "onset_above_band_gap_eV": 0.22, "onset_of_direct_absorption_at_10_per_μm_eV": 7.45, "direct_absorption_at_589_nm_per_μm": 0, "efficiency_of_an_ideal_solar_cell_0.5_μm_thick_by_direct_absorption_percent": 0.0}, "ground_state": {"method": "r²SCAN+rVV10", "program": "dft", "energy_above_hull_meV_per_atom": 124, "magnetic_order": "none"}, "notes_on_the_results": {"notes": ["Every transition is moved up by 1.11 eV, which makes the least direct gap 6.30 eV, as in HSE06. The band gap in HSE06 is 6.12 eV, and without phonons nothing is absorbed between the two.", "The transition across r²SCAN+rVV10's least direct gap, at Γ, is weak: its Kane energy 2|p|²/m is 0.15 eV, as a mean over polarisations. The first transition at that point whose mean Kane energy is 1 eV or more lies 2.14 eV higher.", "Some polarisation reaches 1 per μm at 6.30 eV, and at 6.48 eV all of them do, a spread of 0.18 eV. The first polarisation lies at 36° from c and the last at 33° from c, 68° apart.", "Up to 13 eV, the mean ε₂, smoothed by 0.1 eV, has peaks of 1.7 at 9.2 eV and 3.1 at 11.9 eV.", "The remaining notes are on the crystal's structure and ground state.", "Its volume ends 7% smaller than in the measured structure from which it began. The calculation leaves out thermal and zero-point expansion."]}, "run_times": {"this_property": ["HSE06 single point with band energies (50 atoms, 18 k-points, bands at 7 k-points): 41 s on 16 vCPUs (Intel Xeon).", "r²SCAN+rVV10 single point with independent-particle optics (50 atoms, 40 k-points, 174 bands, k·p interpolation between the k-points): 58 s on 16 vCPUs (Intel Xeon).", "r²SCAN+rVV10 single point with independent-particle optics (50 atoms, 40 k-points, 1 k-point for the optics, 77 empty bands): 21 s on 16 vCPUs (AMD EPYC).", "Together these used 32 vCPU-minutes."]}}